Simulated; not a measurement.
{"formula": "PuBi2", "space_group": "Cmcm", "property": "electric field gradients and quadrupole couplings", "method": {"name": "r²SCAN+rVV10", "program": "dft", "known_error": "In our tests on 74 crystals, none a known magnet or with a U, 83 quadrupole couplings lay typically 10% from the measured ones, but small ones can be far off, and in four salts with nearly degenerate d orbitals Fe's Mössbauer splittings were mostly 1.6 to 3 times too large."}, "notes": ["The gradients are for atoms at rest. Vzz is the tensor's principal value of largest size. A coupling is the size of eQVzz/h, for the isotope's tabulated quadrupole moment Q (Stone, IAEA, INDC(NDS)-0833, 2021, and for Bi arXiv:2503.19488). A site's number counts its element's sites in the structure's order. The gradients are calculated with harder PAW data than usual, which can change the gradients at elements other than Bi by about a tenth.", "Spin–orbit coupling is left out, which can move the gradients at and beside Pu and Bi. In our tests it moved some heavy elements' by next to nothing, and Bi's in Bi₂Se₃ by over half.", "The gradients are those of the magnetic state, whose order, uneven filling of the orbitals or slight distortion can give a site a gradient or an asymmetry that the structure's symmetry forbids. Where it makes a site's atoms differ, the largest is given. An NQR line leaves out the hyperfine field of that order, which would split it.", "The remaining notes are on the crystal's structure and ground state.", "A partly filled 5f shell has several states in r²SCAN, and a calculation can end in one that is up to 0.1 eV per atom above the lowest, with another gap and another ranking of the magnetic orders. In our tests, r²SCAN's volumes for metals with moments on plutonium ran from 6% too small to 10% too large.", "The ground state's moments on plutonium are the spins alone, without the orbital moments that spin–orbit coupling brings. The real moments on plutonium, and their order, may be quite different, and in many such metals they vanish.", "DFT can miss strong correlation in the 5f bands of plutonium, so the real states at the Fermi level may be quite different.", "r²SCAN+rVV10 can give a metal moments that are too large, or that the real one lacks, and can choose the wrong order."], "caution": "The crystal's structure or ground state is in some doubt; see the notes after the results.", "structure": {"cell": {"a": 4.534, "b": 17.06, "c": 4.585}, "sites": [["Pu", "4c", 0, 0.099, 0.25], ["Bi", "4c", 0, 0.4305, 0.25], ["Bi", "4c", 0, 0.7495, 0.25]], "relaxed_in": "r²SCAN+rVV10", "starting_structure": "a calculated one, made by putting other elements into a structure from the Materials Project or the Crystallography Open Database and relaxing it with the learned potential PET-OMat"}, "values": {"sites": {"Pu": {"Vzz_1e21_V_per_m2": null}, "Bi1": {"Vzz_1e21_V_per_m2": 78.1, "asymmetry": 0.53, "Vzz_axis": "along b", "isotope": "209Bi", "quadrupole_coupling_size_MHz": 797, "highest_NQR_line_MHz": 130}, "Bi2": {"Vzz_1e21_V_per_m2": -57.4, "asymmetry": 0.12, "Vzz_axis": "along b", "isotope": "209Bi", "quadrupole_coupling_size_MHz": 585, "highest_NQR_line_MHz": 97.4}}}, "ground_state": {"method": "r²SCAN+rVV10", "program": "dft", "energy_above_hull_meV_per_atom": 0, "magnetic_order": "antiferromagnetic"}, "notes_on_the_results": {"notes": ["In 10²¹ V/m², Vzz comes out as −16.5 (asymmetry 0.10) at Pu. That isn't given as a value, since the f shell may be partly filled, and this calculation can't be relied on for which of its orbitals are filled.", "By Löwdin's projections, Bi1's p orbital along the axis of Vzz holds 0.88 electrons, and the two across it 1.15 each on average; Bi2's p orbital along the axis of Vzz holds 1.21 electrons, and the two across it 0.98 each on average. These counts move charge from anions to cations, so they compare only between sites with like neighbours, and to about 0.03 electron. In our tests such counts followed large changes of a gradient, but not always those of about 10%.", "The remaining notes are on the crystal's structure and ground state.", "In its magnetic order, a distortion shifts atoms by up to 0.01 Å, which is averaged out in the structure that is given.", "Spin–orbit coupling takes the ground state's density of states at the Fermi level from 0.88 to 1.13 per eV per atom. So large a change may come from a sharp peak, and is then unreliable."]}, "run_times": {"this_property": ["r²SCAN+rVV10 single point with electric field gradients (12 atoms, 560 k-points, spin-polarised, 800 eV cutoff): 9.6 min on 32 vCPUs (Intel Xeon).", "r²SCAN+rVV10 single point with electric field gradients (12 atoms, 270 k-points, spin-polarised, 800 eV cutoff): 11 min on 16 vCPUs (Intel Xeon).", "r²SCAN+rVV10 single point (12 atoms, 270 k-points, spin-polarised): 2.7 min on 16 vCPUs (Intel Xeon).", "Together these used 8.9 vCPU-hours."]}}